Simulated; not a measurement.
{"formula": "Co2S3", "space_group": "R-3c", "property": "elastic stiffness", "method": {"name": "r²SCAN, from the stresses under strains of about 2% with the atoms relaxed, at 0 K", "program": "dft", "known_error": "In our tests of r²SCAN on semiconductors and insulators without moments, the bulk modulus was typically 6% from the measured one (167 crystals), and the shear modulus 4%, mostly too high (57). The strained cells have tetrahedra with Blöchl's correction."}, "notes": ["The constants are the independent ones, in Voigt's notation, with x along a and y in the plane of a and b.", "The first three moduli are a polycrystal's, as Hill's means of Reuss's and Voigt's bounds, and they give the sound speeds and the Debye temperature. The hydrostatic bulk modulus is a single crystal's, in the limit of zero pressure. The minimum conductivity is Cahill's estimate of what vibrations alone would carry in the same solid fully disordered, at high temperature, and isn't the crystal's.", "An elastically stable crystal can still have unstable vibrations."], "caution": "The crystal's structure or ground state is in some doubt; see the notes after the results.", "structure": {"cell": {"a": 5.664, "c": 15.065}, "sites": [["Co", "12c", 0, 0, 0.1509], ["S", "18e", 0.303, 0, 0.25]], "relaxed_in": "r²SCAN", "starting_structure": "a calculated one from the Materials Project"}, "values": {"bulk_modulus_GPa": 144, "shear_modulus_GPa": 96.7, "young_modulus_GPa": 237, "poisson_ratio": 0.23, "elastically_stable": true, "elastic_constants_GPa": {"C11": 275, "C12": 77.4, "C13": 96.8, "C33": 213, "C44": 118, "C14": -14.6}, "density_g_per_cm3": 5.1, "hydrostatic_bulk_modulus_GPa": 144, "bulk_modulus_bounds_GPa": [144, 145], "shear_modulus_bounds_GPa": [93.7, 99.7], "universal_anisotropy_index": 0.33, "bulk_over_shear_modulus": 1.49, "young_moduli_along_x_y_z_GPa": [224, 224, 160], "linear_compressibilities_along_x_y_z_per_TPa": [2.07, 2.07, 2.81], "longitudinal_sound_speed_km_per_s": 7.33, "transverse_sound_speed_km_per_s": 4.36, "mean_sound_speed_km_per_s": 4.82, "debye_temperature_K": 596, "minimum_lattice_thermal_conductivity_W_per_m_K": 1.5}, "measured": ["Measured on Co2S3 (phase not stated): density 4.8 g/cm³ (cubic crystals).", "Measured on Co2S3 (cubic): density 4.8 g/cm³ (298 K)."], "ground_state": {"method": "r²SCAN", "program": "dft", "energy_above_hull_meV_per_atom": 23, "magnetic_order": "none"}, "notes_on_the_results": {"notes": ["The remaining notes are on the crystal's structure and ground state.", "Learned potentials relaxed some other structures of this formula and put them higher, and DFT didn't calculate them, so one may still be lower.", "In r²SCAN, a gap as narrow as this crystal's is often half the real one, or less."]}, "run_times": {"this_property": ["r²SCAN relaxation in a fixed cell for the elastic constants, 4 runs (10 atoms, 12×12×12 k-mesh, 4 steps): 23 to 32 s each on 16 vCPUs (AMD EPYC), summing to 1.8 min."]}}